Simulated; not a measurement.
{"title": "A matched pair for the selective deposition of Mo: Mo(CO)₆, with BuCCH as the inhibitor, on W(110) and on Si₃N₄", "precursor": "Mo(CO)₆ [hexacarbonylmolybdenum]", "inhibitor": "BuCCH [1-hexyne]", "co-reactant": "H₂ [hydrogen]", "series": ["Selective deposition: each precursor, after BuCCH [1-hexyne], on two surfaces. The first is bare W(110), and the second is amorphous Si₃N₄ with 4.3 NH₂ and 4.3 NH per nm²", "Selective deposition: Mo(CO)₆ [hexacarbonylmolybdenum], after each inhibitor, on two surfaces. The first is bare W(110), and the second is amorphous Si₃N₄ with 4.3 NH₂ and 4.3 NH per nm²"], "method": "Plane-wave PAW DFT, on periodic slabs. Learned potentials quenched any glass and proposed the poses and paths, and r²SCAN+rVV10 refined the lowest, so it gives the structures, bond lengths and charges. The other functionals' energies are single points on those structures, with hybrids only where the slab has a gap. A lower pose or path may exist, and only a few sorts of first reaction were searched. On a layer those were up to three sorts at what is left of the surface, and one attack on the inhibitor.", "known_errors": "Such calculations failed our test of whether they predict a measured selectivity. A kinetic rule, which we fixed beforehand, turned their energies into a call of growth on one surface, on the other, or with no selectivity. It was right for 22 of 50 published cases (44%), where always saying “no selectivity” is right for 25. Of the 25 selective cases it got 6 and had 3 backwards, and it called 9 of the other 25 selective. Where all the functionals agreed it was right for 19 of 38. On 24 further cases it got 11, as does that same guess. This tests the slabs, the energies and that rule together, and says nothing of any one energy's accuracy. The simpler comparisons of rates that are given here weren't tested themselves, and neither they nor the methods' agreement should be read as a forecast of whether or where a film grows. Each surface is one small, ideal patch, which is taken to stay as it is. A rate is that of the most reactive site that was found, however scarce, so a face with few such sites can seem as reactive as one with many. Steps, grain boundaries, dirt, later reactions, the precursor's decomposition in the gas and the growth of nuclei are left out, so a ratio of first steps' rates isn't a film's selectivity. This method's transition states missed our check against measurements: r²SCAN+rVV10 put 18 of 19, mostly of small molecules on silicon and metals, lower against the gas than experiments do, and was off by 0.38 eV on average (76% of their mean size, or 3.7 decades in a rate at 250 °C), and rev-vdW-DF2 by 0.30 eV (59%). A second check judged r²SCAN+rVV10's mean errors by pass marks that we fixed beforehand. Its measurements are mostly of small molecules, and its desorptions mostly of weakly bound ones, near 200 K. The 55 free-energy barriers to desorption from metals were 22% off, mostly too high, which passes, but is no better than guessing one value for all (rev-vdW-DF2 was 30% off, mostly too low, and misses). Without Au and Ag r²SCAN+rVV10's error is 32%, which would miss. The 31 on bare oxides and graphite were 18% off, which passes (rev-vdW-DF2 was 29% off, and misses). The 20 prefactors of desorption were 1.5 decades off, mostly too high, which only just passes, but is no better than guessing one value for all. The 16 free-energy barriers to a first reaction on metals were 26% off, mostly too low, which misses (rev-vdW-DF2 was 26% off, mostly too low, and misses). The 14 free-energy barriers to a layer's decomposition on metals were 51% off, mostly too high, which misses, and is no better than guessing one value for all (rev-vdW-DF2 was 50% off, and misses). The worst was four times too high, in a perfect layer that left its fragments no free site, and 3 more layers gave no value. The 10 chances that a precursor reacts at a collision were 4.2 decades off, too high in 8, which misses, and is no better than guessing one value for all (rev-vdW-DF2 was 4.0 decades off, too high in 8, and misses). About half of those references are our estimates from the dose that saturates a face, whereas the calculation is for its best site. The 12 chances that H₂ or CH₄ reacts at a collision with a metal were 1.6 decades off, too high in 12, which passes (rev-vdW-DF2 was 1.0 decades off, too high in 10, and passes). The 43 full layers' densities were 27% off, which misses. On metals the outcome was right for 42 of 43 molecules that react on heating, and 18 of 27 that leave whole, which misses. Another 5 of its slowest cases hadn't ended. No rate was checked for a precursor of Mo, Ru or Hf, on a native oxide, or for any precursor on a layer. The Si₃N₄ slab isn't in its lowest form. The values here count from the slab as it was prepared, unless they say otherwise.", "definitions": "Energies are electronic ones, in eV, with no zero-point term. A binding energy, a top and a reaction energy count from the surface and the molecule apart, and are negative where they lie lower. A reaction's top is its highest saddle, or what stands in for one, and its products may lie higher still. Its barrier is that top above the whole molecule's bound state, as it's given. No barrier was searched between that state and the gas or a path's start, so the desorption barrier is taken as the binding's size. A reaction's values are those of the site where its path was followed, and its product may lie lower at another. A table of the fastest reaction's rates takes each method's own fastest at each temperature. But on a layer each reaction's way in from the gas was followed too, and gives the top where it's the harder step. A layer's loss counts from the intact layer, with any co-reactant apart. It's that of one of the better-held molecules, so a weaker one may go sooner, and the last ones later. A method that has no value for it is given r²SCAN+rVV10's in the fates. Those and the uptakes are a freshly dosed layer's, before any co-reactant. A star marks what is bound to the surface, and ·H a molecule or ligand that has taken up a hydrogen.", "rates": {"about": "Rates are by transition-state theory, from each named method's energies on r²SCAN+rVV10's structures, with a value for each temperature. The spread is the range of the methods' logarithms. rev-vdW-DF2 and optB88-vdW are close kin, so their agreement shows little. Gases are ideal, with their translation, rigid rotation, symmetry number and spin. Calculated vibrations are r²SCAN+rVV10's harmonic ones, of the whole molecule and of the surface's light atoms that it engages. A small imaginary one counts as real, and any under 50 cm⁻¹ is raised to that. Estimated vibrations come from a rule of ours, which turns a gas's rigid motions into soft vibrations and is fitted to calculated ones, so their prefactors are only typical ones. On 919 calculated states, most of them outside that fit, it misses the free energy's thermal part by 12% on average (about 13-fold in a rate at 280 °C), and by far more with bulky ligands, so it's shifted to match a like calculated state where there is one. For a bulky precursor that is bonded or reacting on an insulator's layer, that shift instead comes from fits of ours to how tightly its structure is held, made on about 4,000 calculated states. With each face left out in turn, they miss those states' thermal part by 5% on average (about threefold in a rate at 250 °C). They're less sure in the most crowded states, and at a top that is no saddle. On a conductor's layer the same fits are used, and are less sure, since they were made on insulators. They're corrected there by half of their mean miss on the clean face, for that precursor or else for others. Every site is taken to cover 0.2 nm², to match the calculated one, to ignore its neighbours and to trap each molecule that strikes it while it's empty. Desorption follows from that by detailed balance. “At once” marks a constant over kT/h, about 10¹³ s⁻¹, where this theory fails and no spread is given. A reaction's rate is how fast an unreacted site is converted for good, if that were its only reaction. A product can fall back until its by-product leaves, or until a further step uses it up, which is assumed to take a second. Only the time that a site spends unreacted is counted, so a rate can exceed that step's. A layer's group that leaves as a molecule counts as lost only once it's in the gas. An H atom that splits off an arriving molecule on a metal is assumed not to return. The rate includes the wait for a molecule, so it can't exceed the collisions, and methods that all reach that limit may still differ on the barrier. Tunnelling, other conformers and a weakly bound molecule's free gliding are left out, so the spread isn't the whole error. These are single steps on an ideal face, and not rates of growth.", "celsius": [150, 250, 350], "pressures_Pa": {"precursor": 10, "inhibitor": 100, "co-reactant": 100}}, "surfaces": {"W(110)": {"is": "bare W(110)", "work_function_eV": {"r²SCAN+rVV10": 4.99}}, "Si₃N₄": {"is": "amorphous Si₃N₄ with 4.3 NH₂ and 4.3 NH per nm²", "note": "This is one patch of 1.2 nm² of one glass, whose sites differ from each other and from other patches'. Its top has tetrahedra that share an edge, which may be unusually reactive.", "slab's_band_edges_from_the_vacuum_eV": {"r²SCAN+rVV10": {"highest_filled": -4.53, "lowest_empty": -0.76}, "HSE06-D3(BJ)": {"highest_filled": -5.15, "lowest_empty": -0.75}}}}, "precursor_on_the_clean_surfaces": {"W(110)": {"doubts": ["Some of these results are doubtful; see the notes after them."], "whole_molecule": {"held_by": "8 bonds between its C and the face's W, 4 bonds between its Mo and the face's W and 4 bonds between its O and the face's W", "shortest_distances_Å": {"its C to the face's W": 2.01, "its Mo to the face's W": 2.74, "its O to the face's W": 2.05}, "its_most_stretched_bond": "Mo–C, by 27%", "bader_charge_of_the_bound_molecule_e": -3.26, "binding_energy_eV": {"r²SCAN+rVV10": -5.52, "rev-vdW-DF2": -4.76, "optB88-vdW": -4.43, "spread": "1.09 eV (20%)"}, "vibrations": "calculated", "desorption": {"log10_prefactor_per_second_at_250_C": 19.9, "log10_rate_constant_per_second": {"r²SCAN+rVV10": [-46.4, -33.7, -25.1], "rev-vdW-DF2": [-37.3, -26.3, -18.9], "optB88-vdW": [-33.3, -23.1, -16.2], "spread": [13.1, 10.6, 8.9]}}}, "fastest_reaction_by_r²SCAN+rVV10_at_250_C": {"equation": "Mo(CO)₆ → Mo(CO)₅* + CO*", "doubts": ["Some of these results are doubtful; see the notes after them."], "sort": "scission of its Mo–CO bond", "lengths_at_its_top_Å": {"Mo–C, parting": 2.58}, "bader_charge_of_the_gas's_atoms_at_its_end_e": -3.26, "reaction_energy_eV": {"r²SCAN+rVV10": -6.22, "rev-vdW-DF2": -5.41, "optB88-vdW": -5.06, "spread": "1.16 eV (19%)"}, "vibrations": "calculated and estimated", "notes_on_the_results": {"doubts": ["A constrained structure stands in for its transition state, so its rate is rough.", "Its reaction energy is that of a lower form of the product, to which no way was calculated."]}}, "notes_on_the_results": {"doubts": ["The bound molecule has a bond far longer than in the gas (Mo–C, by 27%), so it's only loosely called whole."]}}, "Si₃N₄": {"whole_molecule": {"held_by": "1 hydrogen bond between its O and the face's H", "shortest_distances_Å": {"its O to the face's H": 2.25}, "bader_charge_of_the_bound_molecule_e": -0.04, "binding_energy_eV": {"r²SCAN+rVV10": -0.55, "rev-vdW-DF2": -0.41, "optB88-vdW": -0.62, "HSE06-D3(BJ)": -0.67, "ωB97M-V": -0.6, "spread": "0.26 eV (47%)"}, "vibrations": "calculated", "desorption": {"log10_prefactor_per_second_at_250_C": 16.8, "log10_rate_constant_per_second": {"r²SCAN+rVV10": [11.6, 12.6, "at once"], "rev-vdW-DF2": ["at once", "at once", "at once"], "optB88-vdW": [10.7, 11.9, 12.7], "HSE06-D3(BJ)": [10.1, 11.4, 12.3], "ωB97M-V": [10.9, 12.1, 12.8]}}}, "fastest_reaction_by_r²SCAN+rVV10_at_250_C": {"equation": "Mo(CO)₆ → Mo(CO)₅* + CO", "sort": "loss of its CO to the gas", "lengths_at_its_top_Å": {"Mo–C, parting": 2.66, "Mo–N, forming": 2.89}, "reaction_energy_with_the_by_product_in_the_gas_eV": {"r²SCAN+rVV10": -0.04, "rev-vdW-DF2": 0.04, "optB88-vdW": -0.15, "HSE06-D3(BJ)": -0.2, "ωB97M-V": -0.19, "spread": "0.24 eV"}, "desorption_barrier_of_the_by_product_eV": {"r²SCAN+rVV10": 0.32, "rev-vdW-DF2": 0.29, "optB88-vdW": 0.37, "HSE06-D3(BJ)": 0.35, "ωB97M-V": 0.32, "spread": "0.08 eV (25%)"}, "vibrations": "calculated", "log10_prefactor_per_second_at_250_C": 12.6}, "other_reactions": [{"equation": "Mo(CO)₆ → MoC₆O₆(NH₂)*, with what it took from the face in brackets", "doubts": ["Some of these results are doubtful; see the notes after them."], "r²SCAN+rVV10": {"reaction_energy_eV": -0.6}, "notes_on_the_results": {"doubts": ["Its reaction energy is that of a lower form of the product, to which no way was calculated."]}}]}}, "inhibitor_on_the_clean_surfaces": {"W(110)": {"whole_molecule": {"held_by": "6 bonds between its C and the face's W", "shortest_distances_Å": {"its C to the face's W": 2.14}, "its_most_stretched_bond": "C–C, by 19%", "bader_charge_of_the_bound_molecule_e": -1.31, "binding_energy_eV": {"r²SCAN+rVV10": -5.16, "rev-vdW-DF2": -4.61, "optB88-vdW": -4.44, "spread": "0.72 eV (14%)"}, "vibrations": "calculated", "desorption": {"log10_prefactor_per_second_at_250_C": 19.3, "log10_rate_constant_per_second": {"r²SCAN+rVV10": [-41.9, -30.1, -22.2], "rev-vdW-DF2": [-35.4, -24.9, -17.8], "optB88-vdW": [-33.3, -23.2, -16.4], "spread": [8.6, 6.9, 5.8]}}}, "fastest_reaction_by_r²SCAN+rVV10_at_250_C": {"equation": "BuCCH → C₆H₉* + H*, by C–H scission", "doubts": ["Some of these results are doubtful; see the notes after them."], "sort": "scission of its C–H bond", "lengths_at_its_top_Å": {"C–H, parting": 1.65}, "bader_charge_of_the_gas's_atoms_at_its_end_e": -1.99, "reaction_energy_eV": {"r²SCAN+rVV10": -5.21, "rev-vdW-DF2": -4.6, "optB88-vdW": -4.4, "spread": "0.81 eV (16%)"}, "vibrations": "calculated", "log10_prefactor_per_second_at_250_C": 13.7, "notes_on_the_results": {"doubts": ["By r²SCAN+rVV10 at 250 °C its H could return within a second, so its rate holds only if that H is carried off."]}}}, "Si₃N₄": {"whole_molecule": {"held_by": "no bond or hydrogen bond, going by distances", "shortest_distances_Å": {"its H to the face's N": 2.19}, "bader_charge_of_the_bound_molecule_e": -0.01, "binding_energy_eV": {"r²SCAN+rVV10": -0.79, "rev-vdW-DF2": -0.71, "optB88-vdW": -0.87, "HSE06-D3(BJ)": -0.87, "ωB97M-V": -0.83, "spread": "0.16 eV (20%)"}, "vibrations": "calculated", "desorption": {"log10_prefactor_per_second_at_250_C": 17.2, "log10_rate_constant_per_second": {"r²SCAN+rVV10": [8.9, 10.5, 11.6], "rev-vdW-DF2": [10.0, 11.4, 12.3], "optB88-vdW": [8.0, 9.8, 11.0], "HSE06-D3(BJ)": [8.0, 9.8, 11.0], "ωB97M-V": [8.5, 10.2, 11.3], "spread": [2.0, 1.6, 1.3]}}}, "fastest_reaction_by_r²SCAN+rVV10_at_250_C": {"equation": "BuCCH → C₆H₉* + H*, by C–H scission, opening one of the face's Si–N bonds", "sort": "scission of its C–H bond", "lengths_at_its_top_Å": {"C–H, parting": 2.02, "N–Si, parting": 1.9, "H–N, forming": 1.02, "C–Si, forming": 2.63}, "bader_charge_of_the_gas's_atoms_at_its_end_e": -0.46, "reaction_energy_eV": {"r²SCAN+rVV10": -0.55, "rev-vdW-DF2": -0.46, "optB88-vdW": -0.62, "HSE06-D3(BJ)": -0.58, "ωB97M-V": -0.5, "spread": "0.16 eV (29%)"}, "vibrations": "calculated", "log10_prefactor_per_second_at_250_C": 12.1}, "other_reactions": [{"equation": "N–H* + BuCCH → N–(BuCCH·H)*", "r²SCAN+rVV10": {"reaction_energy_eV": -1.89}}, {"equation": "NH₂* + BuCCH → C₆H₉* + NH₃", "r²SCAN+rVV10": {"reaction_energy_with_the_by_product_in_the_gas_eV": 0.01}}, {"equation": "BuCCH → C₆H₁₀*, with new covalent bonds", "r²SCAN+rVV10": {"reaction_energy_eV": -1.77}}]}}, "inhibitor_layers": {"W(110)": {"form": "a layer of C₆H₉ from BuCCH, held by C–W bonds (BuCCH → C₆H₉* + ½ H₂)", "height_Å": 7.4, "bonds_to_the_face": {"C–W": {"for_each_molecule": 6.0, "mean_Å": 2.2}}, "share_of_the_face_hidden_from_above": 0.99, "widest_opening_from_above_Å": 0.3, "widest_opening_with_one_missing_Å": 0.6, "energy_of_adding_the_first_eV": {"r²SCAN+rVV10": -4.21, "rev-vdW-DF2": -3.8, "optB88-vdW": -3.69, "spread": "0.52 eV (12%)"}, "loss_by_H₂": {"equation": "C₆H₉* + H₂ → BuCCH + H*", "doubts": ["Some of these results are doubtful; see the notes after them."], "note": "In r²SCAN+rVV10 its top is crossed far faster than this, and the rate is set by the escape of what leaves.", "reaction_energy_with_the_by_product_adsorbed_eV": {"r²SCAN+rVV10": -1.44, "rev-vdW-DF2": -1.28, "optB88-vdW": -1.24, "spread": "0.20 eV (14%)"}, "reaction_energy_with_the_by_product_in_the_gas_eV": {"r²SCAN+rVV10": 2.81, "rev-vdW-DF2": 2.61, "optB88-vdW": 2.66, "spread": "0.20 eV (7%)"}, "the_same_with_the_product_settled_to_a_lower_form_which_the_rates_do_not_use_eV": {"r²SCAN+rVV10": 2.6, "rev-vdW-DF2": 2.39, "optB88-vdW": 2.43, "spread": "0.21 eV (8%)"}, "vibrations": "calculated", "notes_on_the_results": {"doubts": ["Its saddle is very loose, or another motion's.", "The layer is crowded, in that its weakest molecule gains 1.4 eV less than a lone one in r²SCAN+rVV10. Any one molecule's loss can relieve that, so a fast loss may only thin the layer."]}}}, "Si₃N₄": {"no_layer": "No layer was built, since by r²SCAN+rVV10 the whole molecule leaves within a second even at 100 °C, and no reaction that was found would leave a lasting product within an hour at 1 kPa and up to 400 °C."}}, "precursor_on_a_full_layer": {"W(110)": {"cell": "1.48 nm², with 204 atoms in the slab and its layer, 2×2 k-points and a cutoff of 540 eV", "not_searched": ["No attack on the inhibitor was searched, since none of the usual sorts suits it and this precursor."], "whole_molecule": {"held_by": "no bond or hydrogen bond, going by distances", "shortest_distances_Å": {"its O to an inhibitor's H": 2.48}, "height_of_its_Mo_above_the_undisturbed_layer's_highest_heavy_atom_Å": 2.4, "bader_charge_of_the_bound_molecule_e": -0.03, "binding_energy_eV": {"r²SCAN+rVV10": -0.46, "rev-vdW-DF2": -0.33, "optB88-vdW": -0.59, "spread": "0.26 eV (57%)"}, "vibrations": "estimated", "desorption": {"log10_rate_constant_per_second": {"r²SCAN+rVV10": [12.3, "at once", "at once"], "rev-vdW-DF2": ["at once", "at once", "at once"], "optB88-vdW": [10.7, 11.8, 12.5]}}}}}, "precursor_on_a_layer_with_one_molecule_missing": {"W(110)": {"cell": "1.48 nm², with 189 atoms in the slab and its layer, 2×2 k-points and a cutoff of 540 eV", "not_searched": ["No attack on the inhibitor was searched, since none of the usual sorts suits it and this precursor."], "whole_molecule": {"held_by": "no bond or hydrogen bond, going by distances", "shortest_distances_Å": {"its C to an inhibitor's H": 2.57}, "height_of_its_Mo_above_the_undisturbed_layer's_highest_heavy_atom_Å": 2.0, "bader_charge_of_the_bound_molecule_e": -0.03, "binding_energy_eV": {"r²SCAN+rVV10": -0.48, "rev-vdW-DF2": -0.34, "optB88-vdW": -0.61, "spread": "0.27 eV (56%)"}, "vibrations": "estimated", "desorption": {"log10_prefactor_per_second_at_250_C": 16.4, "log10_rate_constant_per_second": {"r²SCAN+rVV10": [12.0, 12.9, "at once"], "rev-vdW-DF2": ["at once", "at once", "at once"], "optB88-vdW": [10.5, 11.7, 12.4]}}}}}, "comparison": {"about": "These are calculated steps on ideal slabs, and no forecast of whether or where a film grows, even where the methods agree. A rule that we built on such steps called 22 of 50 published cases of selective deposition rightly (44%), where always saying “no selectivity” gets 25. What follows comes from the same states as the rates above. The precursor's uptake is how often an empty site gains it for at least a second. Where the bound molecule stays that long, every collision is assumed to count, less any that a calculated saddle before that state turns back. Otherwise it's the collisions times the chance of its likeliest reaction that leaves its central atom there. It has a range where a product can fall back or carry that atom off, or where the whole molecule, if it ignored its neighbours, would fill most sites but leaves within a second, as the further step that uses that state up takes a second or no time. Where r²SCAN+rVV10 has a by-product leave within that second, its calculated exit is the further step, and gives no range. By our own criterion the inhibitor stays where a lone molecule takes the layer's form within 100 s at 100 Pa, and then can't return to the gas within a second. A form that loses an H to a metal, or an acidic one to a bare metallic nitride's N or a metal's adsorbed O (whose hop to the metal is assumed), stays instead unless it's over 0.2 eV uphill in free energy, with that H adsorbed or gone as H₂ at 0.1 Pa, and always where we lack the H's energy. The layer is then taken to be complete, unless heat removes one of its molecules, or takes one over the top of a scission on a metal (other than a β hydrogen's), within a second, which may only thin it, and the precursor then has no rate. Nor has it where a form that wouldn't last crosses such a top, or loses one of two fragments other than H, sooner than it returns to the gas. Otherwise, where no form stays the surface is taken to be clean, though a few molecules may still break there, and where only another form does, whose layer wasn't calculated, the precursor has no rate. A layer is full by our own cut-off on what a further molecule gains, and a missing molecule's site is as it was before the inhibitor came. Further bonds, cross-links and reactions of a molecule's leftover ligands are left out, and only a few sorts of loss were searched. A form that has given off a by-product is assumed not to return, though on a hydroxylated oxide it might, by taking a neighbouring OH's proton.", "the_inhibitor's_fate": {"W(110)": {"note": "These leave out its decomposition, which has no calculated rate.", "r²SCAN+rVV10": ["stays unless it decomposes", "stays unless it decomposes", "stays unless it decomposes"], "rev-vdW-DF2": ["stays unless it decomposes", "stays unless it decomposes", "stays unless it decomposes"], "optB88-vdW": ["stays unless it decomposes", "stays unless it decomposes", "stays unless it decomposes"]}, "Si₃N₄": {"r²SCAN+rVV10": ["reacts too slowly to stay", "reacts too slowly to stay", "reacts too slowly to stay"], "rev-vdW-DF2": ["reacts too slowly to stay", "reacts too slowly to stay", "reacts too slowly to stay"], "optB88-vdW": ["reacts too slowly to stay", "reacts too slowly to stay", "reacts too slowly to stay"], "HSE06-D3(BJ)": ["reacts too slowly to stay", "reacts too slowly to stay", "reacts too slowly to stay"], "ωB97M-V": ["reacts too slowly to stay", "reacts too slowly to stay", "reacts too slowly to stay"]}}, "log10_of_the_precursor's_uptake_on_W(110)_over_that_on_Si₃N₄": {"without the inhibitor": {"r²SCAN+rVV10": [11.8, 10.3, 9.3], "rev-vdW-DF2": [13.2, 11.5, 10.3], "optB88-vdW": [10.4, 9.2, 8.4], "spread": [2.8, 2.3, 1.9]}}, "at_250_C": {"the inhibitor": "By r²SCAN+rVV10, on W(110) the inhibitor stays unless it decomposes, and on Si₃N₄ it reacts too slowly to stay. On W(110) one more molecule would still lower the free energy, by about 1.5 eV, so a real layer is probably denser, and may block better. On W(110) no rate is given for the layer's loss by heat.", "without the inhibitor": "By r²SCAN+rVV10, on W(110) the precursor binds by 5.5 eV and stays, and is assumed to be taken up at every collision, which is an upper limit, as any barrier on its way in is left out. On W(110) its bound state already has a bond far longer than in the gas, and so is partly reacted. On Si₃N₄ the precursor is taken up by reacting (Mo(CO)₆ → Mo(CO)₅* + CO), at about 10^-6 s⁻¹. Its calculated uptake is at least tenfold faster on W(110) by all 3 methods."}}, "run_times": {"about": "Measured hours of all the calculations that this pair draws on, most of which other records share. A card is a GPU.", "programs": ["dft", "dft", "PET-MAD-S 1.6.0", "simple-dftd3 1.7"], "r²SCAN+rVV10": {"core_hours": 1118.31}, "rev-vdW-DF2": {"core_hours": 127.7}, "optB88-vdW": {"core_hours": 123.08}, "HSE06-D3(BJ)": {"core_hours": 14.07, "card_hours": 0.05}, "ωB97M-V": {"core_hours": 49.15, "card_hours": 0.09}, "searches, and other runs": {"core_hours": 438.76, "card_hours": 0.24}}}